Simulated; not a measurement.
{"formula": "AgScO2", "space_group": "R-3m", "property": "point defect", "of": {"defect": "interstitial Ag"}, "method": {"name": "HSE06 supercell at one k-point, with the atoms held where r²SCAN left them after a search in PBEsol, and corrected for its size", "program": "VASP 6.6.1, with our DFT code for the band gap and the permittivities, and pydefect 0.10.1 for the correction", "known_error": "This sort of defect wasn't checked systematically, but donors' levels deeper than 0.1 eV were 0.3 eV from measured ones on average, and anion vacancies' 0.5 eV."}, "notes": ["Charges from +3 to −3 were calculated, in a supercell of 64 atoms whose images lie 9.7 Å apart. There, at one mean-value k-point, away from Γ, VASP relaxed 14 defect structures with PBEsol, and then, with r²SCAN, the best at each charge that the defect held. A relaxation stops, often at its first step in the second functional, once it is predicted to gain under 4 meV more in the first or 8 meV in the second, and that gain is counted. One that runs out of steps may have up to 50 meV left. The size correction (after Kumagai and Oba) uses a static permittivity of 8.4 to 14.1 by axis.", "VASP then ran HSE06 on four of the defect's structures and on the perfect cell, with the atoms held. Those are the states that were stable in r²SCAN or might become so, with any other spin that lay lowest in PBEsol but that neither of the two could hold, and the hybrid hasn't tested any other charge. The valence-band top is the perfect cell's highest level, moved by r²SCAN's step from its k-point to the true top, and the gap of 3.5 eV is HSE06's by our DFT code.", "Where Ag has a partly filled d or f shell, its levels are less sure, since its structures and spins come from semilocal functionals, and a hybrid too can misplace such a shell.", "Each charge's spin was chosen at a k-point that splits degenerate levels, and in PBEsol unless another came close there, so a higher one may be the true one. Only its likeliest places were calculated, so a lower one may have been missed. Only the nearest neighbours are listed, so longer bonds may be left out.", "The remaining notes are on the crystal's structure and ground state.", "r²SCAN puts Cu's and Ag's filled d levels too high, so such a compound's gap is typically 0.8 to 1.5 eV too narrow, and can close."], "caution": "Some of these results are doubtful; see the notes after them.", "values": {"host_band_gap_eV": 3.51, "stable_charges": [1, 0, -1], "transition_levels": [{"charges": "+1/0", "above_valence_band_eV": 2.76, "below_conduction_band_eV": 0.76}, {"charges": "0/-1", "above_valence_band_eV": 3.03, "below_conduction_band_eV": 0.48}]}, "structure": {"cell": {"a": 3.204, "c": 18.604}, "sites": [["Ag", "3a", 0, 0, 0], ["Sc", "3b", 0, 0, 0.5], ["O", "6c", 0, 0, 0.1116]], "relaxed_in": "r²SCAN", "starting_structure": "a calculated one from the Materials Project"}, "ground_state": {"method": "r²SCAN", "program": "our DFT code", "energy_above_hull_meV_per_atom": 0, "magnetic_order": "none"}, "notes_on_the_results": {"notes": ["As the Fermi level rises through the gap, the defect's charge goes from +1 to 0, then −1. (+1/0) lies 2.76 eV above the valence-band top and 0.76 eV below the conduction-band bottom. (0/−1) lies 3.03 eV above the valence-band top and 0.48 eV below the conduction-band bottom.", "Counting from the valence-band top, the study from r²SCAN's energies, in the same gap, has (+1/0) at 2.68 eV; (0/−1) at 2.96 eV.", "At a charge of +1, it has 3 O at 2.36 to 2.44 Å and 3 Ag at 2.58 Å, and 3 Ag atoms have moved 0.6 to 0.7 Å away from it. At a charge of 0, with one unpaired electron and 58% of the atoms' spin on three Ag and two O, it has 3 O at 2.27 to 2.75 Å and 3 Ag at 2.58 to 2.65 Å, and one Ag atom has moved 1.0 Å away from it. At a charge of −1, it has 3 O at 2.30 to 2.78 Å and 3 Ag at 2.57 to 2.66 Å, and 2 Ag atoms have moved 0.7 to 0.9 Å away from it.", "HSE06 often makes so wide a gap too narrow, by a few tenths of an eV or, in the widest, by over 2 eV, so levels may lie further from one edge or both than is given, and one just inside the true gap may be missed."]}, "run_times": {"this_property": ["Our DFT code, r²SCAN single point (4 atoms, 196 k-points): 5 s on 4 vCPUs (AMD EPYC).", "Our DFT code, HSE06 single point with band energies, 2 runs (4 atoms, 196 k-points): 13 s (bands at 1 k-point) and 21 s (bands at 2 k-points) on 16 vCPUs (AMD EPYC).", "Our DFT code, r²SCAN single point with band energies (4 atoms, 432 k-points, bands at 4 k-points): 6 s on 4 vCPUs (AMD EPYC).", "Our DFT code, r²SCAN DFPT Γ-point phonons, permittivity and Born charges with their ground state (4 atoms, 196 k-points, further k-points of its own for the field's response): 20 s on 4 vCPUs (AMD EPYC).", "pydefect, finite-size charge corrections, 19 runs: 2 to 5 s each on 4 vCPUs, summing to 59 s.", "Its runs, timed or not, include those on the perfect crystal, and the semilocal search for the defect's structures."]}}